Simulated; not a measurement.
{"formula": "RuS", "space_group": "P4/nmm", "property": "relaxed structure and formation energy", "method": {"name": "r²SCAN+rVV10", "program": "dft", "known_error": "On layered crystals in our tests, it missed measured formation enthalpies by 0.08 eV per atom and volumes by 1.9% on average. Its competing phases and elements may have used any of our builds. Put on one zero, their energies agreed within 0.13 meV per atom in nine of ten, but about one magnetic run in fifty ended in another state."}, "notes": ["The hull is built from a list of measured and predicted phases of these elements, in the same method. Most of those were relaxed by a learned potential and then loosely by DFT, which in a few left the potential's cell as it was.", "In our tests the cohesive energies of 22 transition metals missed by 0.4 eV per atom on average, and a compound carries its elements' errors in proportion.", "The states at the Fermi level are averaged over about 0.1 eV.", "The formation energy is relative to hcp Ru and orthorhombic S₈.", "Our list of phases has no other structure of this formula, so none was compared."], "structure": {"origin_choice": 2, "cell": {"a": 3.868, "c": 4.793}, "sites": [["Ru", "2a", 0.75, 0.25, 0], ["S", "2c", 0.25, 0.25, 0.2554]], "relaxed_in": "r²SCAN+rVV10", "before_relaxation": {"source": "a calculated one from the Alexandria database", "space_group": "P4/nmm", "origin_choice": 2, "cell": {"a": 3.892, "c": 5.435}, "sites": [["Ru", "2a", 0.75, 0.25, 0], ["S", "2c", 0.25, 0.25, 0.2296]]}}, "values": {"formation_energy_eV_per_atom": -0.408, "energy_above_hull_meV_per_atom": 147, "cohesive_energy_eV_per_atom": 5.29, "band_gap_eV": 0.0, "states_at_fermi_level_per_eV_per_atom": 0.29, "unenhanced_sommerfeld_coefficient_mJ_per_K2_per_mol_of_atoms": 0.68, "density_g_per_cm3": 6.17, "volume_Å3_per_atom": 17.92, "magnetic_order": "none", "dimensions_of_bonding": 2, "is_polar": false, "nearest_neighbours_Å": {"Ru–S": 2.29}, "neighbours": {"Ru": "4 S at 2.29 Å and 4 Ru at 2.73 Å [RuS₄ tetrahedron, angles 107 to 115°]", "S": "4 Ru at 2.29 Å"}, "lowest_mixture_of_other_formulas": [{"formula": "RuS2", "space_group": "Pa-3", "share_of_atoms": 0.75, "formation_energy_eV_per_atom": -0.74, "structure_is_from": "the Materials Project"}, {"formula": "Ru", "share_of_atoms": 0.25}], "energy_above_that_mixture_meV_per_atom": 147}, "notes_on_the_results": {"notes": ["DFT reaches this structure both by itself and after a learned potential has taken the relaxation's first steps. No distortion of lower symmetry was looked for, except any that an order of spins or orbitals brings, so the crystal may be unstable against one.", "Through its 4 S, Ru shares edges with 4 Ru, and corners with 4 Ru (Ru–S–Ru 115°).", "The strongest bonds, judged by their lengths, form layers, and the shortest contact between those is S–S at 3.60 Å.", "The relaxed crystal is itself among the listed phases, one built by analogy with a form of FeS.", "No lower state came from starting with parallel spins.", "Its electrons could fill whole bands, but these overlap the next by at least 1.49 eV."]}, "run_times": {"relaxation_and_ground_state": ["The learned potential PET-MAD, first guess at the structure, which DFT may not use (4 atoms): 11 s on 4 vCPUs (Intel Xeon).", "r²SCAN+rVV10 single point, 5 runs (4 atoms): from 6 s (108 k-points, spin-polarised) to 8 s (490 k-points, spin-polarised, light settings) on 4 vCPUs (AMD EPYC), summing to 33 s.", "r²SCAN+rVV10 relaxation, 3 runs (4 atoms): from 9 s (192 k-points, 6 steps) to 11 s (490 k-points, 7 steps) on 4 vCPUs (AMD EPYC), summing to 30 s.", "r²SCAN+rVV10 relaxation (4 atoms, 2,880 k-points, 6 steps): 11 s on 16 vCPUs (AMD EPYC).", "r²SCAN+rVV10 single point with band energies (4 atoms, 588 k-points, bands at 278 k-points): 7 s on 4 vCPUs (AMD EPYC).", "Together these used 8.3 vCPU-minutes."]}}